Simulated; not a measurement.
{"formula": "Y3Cu4Ga4", "space_group": "Immm", "property": "Bader charges", "method": {"name": "r²SCAN, with Bader's analysis of the density", "program": "our DFT code", "known_error": "In our tests on over 100 crystals, our DFT code's and VASP's mean charges of an element differed by 0.01 e in the median, and by about 0.3 e at most, in perchlorates, where our DFT code's match a calculation with all the electrons."}, "notes": ["Sites are numbered by element in the order of the structure's list, and are given only where an element's atoms differ by 0.05 e or more.", "A Bader charge is not an oxidation state: in a salt it's usually smaller, and in an alloy it also counts how the atoms share the space.", "Our own script averages the atoms' charges, and gives any maximum of the density on a bond between two like atoms of a non-metal or metalloid to those atoms.", "Electrons between the atoms, as in an electride, count as an atom's unless the density has a maximum there."], "values": {"mean_charges_e": {"Y": 1.66, "Cu": -0.5, "Ga": -0.74}, "charges_of_unlike_sites_e": {"Ga1": -1.05, "Ga2": -0.43}, "mean_basin_volumes_Å3": {"Y": 15.7, "Cu": 16.7, "Ga": 20.8}}, "structure": {"cell": {"a": 4.236, "b": 6.718, "c": 13.851}, "sites": [["Y", "2a", 0, 0, 0], ["Y", "4j", 0.5, 0, 0.37], ["Cu", "8l", 0, 0.3156, 0.3305], ["Ga", "4h", 0, 0.1865, 0.5], ["Ga", "4i", 0, 0, 0.2187]], "relaxed_in": "r²SCAN", "starting_structure": "a calculated one from the Alexandria database"}, "ground_state": {"method": "r²SCAN", "program": "our DFT code", "energy_above_hull_meV_per_atom": 42, "magnetic_order": "none"}, "run_times": {"this_property": ["Our DFT code, r²SCAN single point with Bader charges (11 atoms, 480 k-points): 55 s on 4 vCPUs (AMD EPYC)."]}}